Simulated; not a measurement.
{"formula": "ScAl8", "space_group": "I4/mmm", "property": "plasma frequency and Fermi velocity", "method": {"name": "r²SCAN", "program": "The DFT code and BoltzTraP2 26.3.1", "known_error": "In our tests on 28 metals, its plasma frequencies missed the measured ones by 13% in the median and were mostly too high, most of all in the magnets Fe and FeSn, at 1.7 and 2.6 times the measured."}, "notes": ["BoltzTraP2 interpolated the bands from 2112 irreducible k-points. The sums over the Fermi surface are at 300 K, without spin–orbit coupling. The plasma frequency is Drude's, unscreened. All electrons are taken to have one mean free path λ, which isn't calculated. Correlations that make electrons heavier are left out."], "structure": {"cell": {"a": 8.638, "c": 4.037}, "sites": [["Sc", "2a", 0, 0, 0], ["Al", "8h", 0.3293, 0.3293, 0], ["Al", "8i", 0.3375, 0, 0]], "relaxed_in": "r²SCAN", "starting_structure": "a calculated one from the Alexandria database"}, "values": {"plasma_frequency_eV": 6.31, "rms_fermi_velocity_1e5_m_per_s": 7.68, "resistivity_times_mean_free_path_1e-16_ohm_m2": 10.3, "lowest_plasma_frequency_eV": 5.76, "highest_plasma_frequency_eV": 6.57, "resistivity_times_mean_free_path_along_best_axis_1e-16_ohm_m2": 9.61, "resistivity_times_mean_free_path_along_worst_axis_1e-16_ohm_m2": 11.9}, "ground_state": {"method": "r²SCAN", "program": "dft", "energy_above_hull_meV_per_atom": 100, "magnetic_order": "none"}, "notes_on_the_results": {"notes": ["The plasma frequency is 6.57 eV in the ab plane and 5.76 along c, with a root mean square of 6.31. On their own k-mesh, these sums have 0.43 states per eV and atom at the Fermi level.", "The resistivity times λ is 9.61 × 10⁻¹⁶ Ω m² in the ab plane and 11.9 along c, with a harmonic mean of 10.3."]}, "run_times": {"this_property": ["r²SCAN single point with band energies (9 atoms, 320 k-points, bands at 78 k-points): 10 s on 4 vCPUs (AMD EPYC).", "r²SCAN single point with band energies, 8 runs (9 atoms, 320 k-points): from 5 s (bands at 150 k-points) to 12 s (bands at 2,112 k-points) on 16 vCPUs (AMD EPYC), summing to 61 s.", "BoltzTraP2, band interpolation and Boltzmann transport, 5 runs (9 atoms, 7 bands): from 8 s (78 irreducible k-points) to 45 s (2,112 irreducible k-points) on 4 vCPUs (AMD EPYC), summing to 87 s.", "Together these used 23 vCPU-minutes."]}}